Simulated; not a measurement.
{"what": "The least recoil energy that knocks H off a surface, as in sputtering and in the ion step of plasma atomic layer etching", "surface": "bare Ge(100), with buckled dimers (p(2×2)), then modified (added HF: 2 in the cell, or 1.6 per nm²)", "kick": "It's given to the H atom, along the outward normal.", "series": "Other records change the material, its ending, the modifier, its coverage, the kicked atoms or the angle.", "method": "Born–Oppenheimer molecular dynamics in plane-wave PAW DFT, with r²SCAN in VASP, a cutoff of 400 eV and no dipole correction. It has a shifted 2×2 mesh, Gaussian smearing of 0.08 eV, whose free energy it follows, and the PAW files F, Ge and H.", "search": "The kicked atoms are given one common velocity, and the rest start still, at 0 K. Velocity Verlet moves them on VASP's forces, with no thermostat and a time step that keeps each move under about 0.1 Å. As bonds stretch, the electrons are solved again from spin-polarised starts, and a lower state is taken. A trial near the threshold then goes back to about where that state became the lower. The energy that it still gains is added to the outward motion of the kicked atoms and their ligands. A trial ends once the leading atom has turned back, or has come clear, with whatever it carries, by 2.5 Å more than the covalent radii's sum and at least 4 Å, or by 0.8 Å less once it's over the whole slab and pulled by under 0.2 eV/Å. One that does neither in 1.6 ps or 700 steps, or that nears the slab's next image, counts as not leaving. One that is clear counts as leaving if it has energy to spare. That is its kinetic energy along the normal, less the binding that remains and the numerical drift of the total energy, of which a hot molecule, or one with atoms that weren't kicked, is charged only its rise's share. The binding comes from the slab and the fragment calculated apart, each neutral and as it stands. Kicks are tried until one that takes it off and one that doesn't lie within 6%. That assumes that a stronger kick never does less, which can fail where the atom runs into others or can take them with it. Where that seemed likely, a weaker kick was tried too.", "limits": "This is one site and one direction, and counts only the first flight. What leaves is taken to be neutral, and the electrons stay in their lowest state that was found. Their total spin is free to change, which a real flight may be too quick for, and would then cost more. There are no vibrations, which would spread the threshold, and no spin–orbit coupling, which would lower it for a heavy open-shell atom. It isn't the ion energy at which sputtering begins, since an ion passes on only part of its energy, and that has to be turned outwards.", "check_against_measurements": "Three thresholds in r²SCAN were checked against electron-beam damage. A threshold's largest part is the energy to free an atom, which was checked by 24 elements' cohesive energies, without zero-point or spin–orbit terms. In r²SCAN those are a mean of 0.36 eV (6%) off, and the differences between elements 0.51 eV (25%), of which 94% have the right sign. The three thresholds meet the marks that were set beforehand, but those differences miss theirs, of 20%, so a comparison between elemental solids is rough. Its bonds to other elements weren't checked.", "slab": "F₂Ge₅₆H₁₈, over 128 Å². The slab was cut from the bulk crystal, with 7 atomic layers and an H-capped back. The lowest 2 layers and their H are held. Of the surface before its modification: The p(2×2) buckling stands in for the real face's closely related c(4×2). The modified layer is the lowest, in r²SCAN+rVV10 in our DFT code, of those that learned potentials proposed after 5,305 trial structures. A plasma leaves a layer that is less ordered, and often thicker. Its lattice is r²SCAN+rVV10's, from our DFT code. Its free atoms were relaxed in r²SCAN in VASP, to a largest force of 0.03 eV/Å.", "threshold_in_r²SCAN": {"eV": 3.2, "between_eV": [3.107, 3.278], "found": "where the spare energy vanishes, by interpolation", "the_H_leaves_just_above_it_as": "H", "ratio_to_the_frozen_removal_energy": 1.02}, "the_kicked_atoms": {"about": "In r²SCAN, before the kick. Bonds are judged by distance, up to 1.25 times the covalent radii's sum, but none is counted between a compound's cations, and only one for an H on a non-metal. Bader's charges scatter by about 0.1 e between like atoms, and divide a bond between the host's own atoms unreliably.", "kicked_mass_Da": 1.0, "depth_of_the_H_under_the_highest_atom_Å": 0.15, "bonds_to_the_rest_Å": {"H–Ge": [1.54]}, "Bader_charges_e": {"the_kicked_H": -0.25, "mean_of_the_atoms_that_hold_it": {"Ge": 0.28}}, "the_slab's_gap_on_these_k_points_eV": 0.79}, "frozen_removal_energy": {"about": "The energy to take the kicked atoms far away with every atom frozen, theirs and the slab's, as single points on the r²SCAN structure. The slab and the free atoms are each neutral, and each the lowest that a few starting spins led to. The other methods start from r²SCAN's electronic states, and only rVV10 has long-range dispersion. Nothing relaxes, so it's more than a desorption energy.", "eV": {"r²SCAN": 3.14, "r²SCAN+rVV10": 3.15, "PBEsol": 3.12, "RPBE": 2.91, "HSE06": 3.12}, "the_methods": "agree that it costs energy", "spread_eV": 0.24, "spread_%_of_r²SCAN's": 7.6, "moments_in_r²SCAN_μB": {"free H": 1, "the slab that is left": 1.0}}, "trials_in_r²SCAN": [{"kick_eV": 3.107, "outcome": "H comes clear, but would fall back", "after_fs": 28, "steps_calculated": 30, "highest_rise_Å": 2.16, "kinetic_energy_along_the_normal_eV": 0.01, "binding_that_remains_eV": 0.09, "spare_eV": -0.1, "gained_by_changes_of_spin_state_eV": 0.04, "drift_of_the_total_energy_%_of_the_kick": 0.4}, {"kick_eV": 3.278, "outcome": "H leaves", "after_fs": 19, "steps_calculated": 26, "highest_rise_Å": 2.22, "kinetic_energy_along_the_normal_eV": 0.18, "binding_that_remains_eV": 0.08, "spare_eV": 0.08, "gained_by_changes_of_spin_state_eV": 0.04, "drift_of_the_total_energy_%_of_the_kick": 0.4}, {"kick_eV": 4.693, "outcome": "H leaves", "after_fs": 10, "steps_calculated": 26, "highest_rise_Å": 2.22, "kinetic_energy_along_the_normal_eV": 1.61, "binding_that_remains_eV": 0.08, "spare_eV": 1.52, "gained_by_changes_of_spin_state_eV": 0.01, "drift_of_the_total_energy_%_of_the_kick": 0.3}], "the_slowest_flight_that_left": {"about": "In r²SCAN, after the kick of 3.278 eV. The rise, the kinetic energy and the pull are along the normal, for the centre of mass of the kicked atoms with any ligands that hung on them, less any that have broken away. Their moment is that within the PAW spheres, which hold only part of it.", "columns": ["fs", "rise_Å", "kinetic_energy_eV", "the_cell's_potential_energy_eV", "pull_back_eV_per_Å", "moment_μB"], "rows": [[2.28, 0.53, 2.24, 1.04, 2.71, 0.0], [5.35, 1.05, 0.94, 2.32, 2.18, 0.0], [9.99, 1.56, 0.42, 2.81, 0.66, 0.33], [16.62, 2.05, 0.21, 3.02, 0.25, 0.37]], "hardest_pull_eV_per_Å": 2.71, "at_a_rise_of_Å": 0.53, "as_H_comes_clear": {"angle_from_the_normal_deg": 25, "kinetic_energy_of_its_sideways_motion_eV": 0.04, "kinetic_energy_of_the_slab_eV": 0.02, "largest_move_of_an_atom_of_the_slab_Å": 0.03}}, "least_energy_of_a_particle_that_could_give_the_kick": {"about": "By the kinematics of one elastic head-on collision, from the r²SCAN threshold. They hold only for one direct hit from behind the atom, as by an electron that has crossed a thin foil, and aren't thresholds for a plasma's ions.", "an_ion_eV": {"He": 4.98, "Ne": 17.7, "Ar": 33.3, "Kr": 68.1, "Xe": 106.0}, "an_electron_keV": 1.47}, "tests_of_the_method": {"The frozen removal energy in r²SCAN on a Γ-centred 3×3 mesh": {"eV": 3.14, "difference_eV": 0.0, "difference_%": 0.0}}, "structure": {"about": "In Å, with atoms counted from 0.", "cell": [[11.313, 0.0, 0.0], [0.0, 11.313, 0.0], [0.0, 0.0, 24.8]], "symbols": ["Ge", "Ge", "Ge", "Ge", "Ge", "Ge", "Ge", "Ge", "Ge", "Ge", "Ge", "Ge", "Ge", "Ge", "Ge", "Ge", "H", "H", "H", "H", "H", "H", "H", "H", "H", "H", "H", "H", "H", "H", "H", "H", "Ge", "Ge", "Ge", "Ge", "Ge", "Ge", "Ge", "Ge", "Ge", "Ge", "Ge", "Ge", "Ge", "Ge", "Ge", "Ge", "Ge", "Ge", "Ge", "Ge", "Ge", "Ge", "Ge", "Ge", "Ge", "Ge", "Ge", "Ge", "Ge", "Ge", "Ge", "Ge", "Ge", "Ge", "Ge", "Ge", "Ge", "Ge", "Ge", "Ge", "H", "F", "H", "F"], "positions": [[8.485, 5.657, 2.938], [0.0, 8.485, 2.938], [8.485, 0.0, 2.938], [0.0, 2.828, 2.938], [2.828, 5.657, 2.938], [5.657, 8.485, 2.938], [2.828, 0.0, 2.938], [5.657, 2.828, 2.938], [9.899, 4.243, 4.352], [1.414, 7.071, 4.352], [9.899, 9.899, 4.352], [1.414, 1.414, 4.352], [4.243, 4.243, 4.352], [7.071, 7.071, 4.352], [4.243, 9.899, 4.352], [7.071, 1.414, 4.352], [7.63, 4.815, 2.007], [9.34, 6.498, 2.007], [0.842, 9.34, 2.007], [10.472, 7.63, 2.007], [7.648, 10.459, 2.0], [9.322, 0.855, 2.0], [10.459, 1.992, 2.0], [0.855, 3.665, 2.0], [1.992, 4.802, 2.0], [3.665, 6.511, 2.0], [4.802, 7.648, 2.0], [6.511, 9.322, 2.0], [1.974, 10.472, 2.007], [3.683, 0.842, 2.007], [4.815, 1.974, 2.007], [6.498, 3.683, 2.007], [0.01, 5.643, 5.765], [2.858, 8.46, 5.764], [11.296, 0.017, 5.767], [2.799, 2.853, 5.764], [5.647, 5.67, 5.765], [8.45, 8.521, 5.767], [5.675, 11.296, 5.767], [8.52, 2.793, 5.767], [1.394, 4.24, 7.257], [4.263, 7.074, 7.257], [1.424, 9.895, 7.101], [4.233, 1.419, 7.101], [7.081, 4.227, 7.102], [9.889, 7.087, 7.102], [7.072, 9.921, 7.279], [9.899, 1.393, 7.279], [2.828, 5.657, 8.687], [5.67, 8.478, 8.735], [2.829, 0.0, 8.484], [5.682, 2.804, 8.482], [8.485, 5.657, 8.502], [11.288, 8.51, 8.481], [8.485, 0.0, 8.773], [-0.013, 2.836, 8.735], [4.304, 4.191, 10.034], [7.239, 7.121, 10.11], [4.195, 9.979, 10.039], [7.065, 1.564, 10.085], [9.731, 4.192, 10.11], [1.351, 7.122, 10.032], [9.905, 9.75, 10.085], [1.462, 1.334, 10.039], [6.44, 4.964, 10.916], [8.909, 8.106, 11.726], [5.211, 0.504, 11.293], [8.061, 3.208, 11.726], [10.53, 6.349, 10.916], [2.244, 9.073, 11.239], [0.446, 10.81, 11.293], [3.413, 2.24, 11.24], [5.5, 0.149, 12.765], [3.022, 2.692, 12.915], [0.158, 11.165, 12.765], [2.634, 8.613, 12.912]], "held_atoms": [0, 1, 2, 3, 4, 5, 6, 7, 8, 9, 10, 11, 12, 13, 14, 15, 16, 17, 18, 19, 20, 21, 22, 23, 24, 25, 26, 27, 28, 29, 30, 31], "kicked_atoms": [72], "direction_of_the_kick": [0, 0, 1], "moves_of_over_0.2_Å_by_the_end_of_the_trial_at_3.278_eV": {"H 72": [-0.26, 0.34, 2.21]}}, "run_times": ["r²SCAN relaxation in VASP (76 atoms): 850 s on 32 vCPUs (AMD EPYC).", "single point in VASP (r²SCAN), 7 runs (75 to 76 atoms): 114 to 406 s each on 32 vCPUs (AMD EPYC).", "single points of a free atom or molecule in VASP, in several spin states (r²SCAN) (1 atoms): 19 s on 16 vCPUs (Intel Xeon).", "a leg of a r²SCAN trajectory in VASP, 3 runs (76 atoms): 1,842 to 2,289 s each on 32 vCPUs (AMD EPYC, Intel Xeon).", "single points in VASP (r²SCAN, r²SCAN+rVV10, PBEsol, RPBE), 2 runs (75 to 76 atoms): 120 to 372 s each on 32 vCPUs (AMD EPYC).", "single points of a free atom or molecule in VASP, in several spin states (r²SCAN, r²SCAN+rVV10, PBEsol, RPBE) (1 atoms): 44 s on 16 vCPUs (Intel Xeon).", "r²SCAN single point in VASP, with Bader's charges by critic2 (76 atoms): 98 s on 32 vCPUs (Intel Xeon).", "single points in VASP (r²SCAN, HSE06), 2 runs (75 to 76 atoms): 873 to 1,833 s each on 32 vCPUs (AMD EPYC, Intel Xeon).", "single points of a free atom or molecule in VASP, in several spin states (r²SCAN, HSE06) (1 atoms): 64 s on 16 vCPUs (AMD EPYC)."]}